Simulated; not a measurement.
{"formula": "C16H15N3O2", "space_group": "P-1", "property": "orbital make-up of the electronic states", "method": {"name": "r²SCAN+rVV10, with Löwdin's projections of the states", "program": "our DFT code", "known_error": "In our tests on 61 crystals, our DFT code and VASP agreed within 0.05 eV on a centre and 1 point on a share nine times in ten, but another choice of orbitals often changes a share by 10 to 60% of itself, and typically moves a centre by 0.1 eV, or by 0.3 for an early metal's d and 0.7 for a metal's p."}, "notes": ["Our DFT code projects the states on free atoms' orbitals, made orthogonal by Löwdin's method, and our own script averages over energy, so counts and shares are approximate.", "A shell's centre is the mean energy of the middle 80% of its filled states, over all its element's atoms, and its marks are the means around their 10% and 90% points. Its count includes its share of the bonds, so a formally empty shell has one too.", "Energies are from the valence-band top, and states are counted down to −12 eV. A shell may have gaps between its marks, so its centre is a mean and needn't be a level. Weight in a distant band can pull a mark far out, and the centre too.", "The shares of the highest filled and the lowest empty state are means over any states that are degenerate with them. Those within 0.3 eV can differ, since a flatter band nearby can outweigh that state.", "The rest of the states lies in shells that aren't named, such as most elements' outer s, or in no orbital, as between the atoms.", "The remaining notes are on the crystal's structure and ground state.", "In a crystal of molecules, the gap in r²SCAN+rVV10 was typically 35 to 45% narrower than by G₀W₀ in our tests."], "caution": "Some of these results are doubtful; see the notes after them.", "structure": {"cell": {"a": 8.64, "b": 8.875, "c": 9.263, "alpha": 91.26, "beta": 115.35, "gamma": 98.49}, "sites": [["C", "2i", 0.0026, 0.2534, 0.1483], ["C", "2i", 0.0157, 0.2762, 0.0038], ["C", "2i", 0.0816, 0.8217, 0.2858], ["C", "2i", 0.085, 0.8275, 0.1271], ["C", "2i", 0.1156, 0.3603, 0.294], ["C", "2i", 0.2059, 0.9615, 0.9679], ["C", "2i", 0.2714, 0.5947, 0.6563], ["C", "2i", 0.3094, 0.0742, 0.6791], ["C", "2i", 0.3241, 0.0867, 0.9653], ["C", "2i", 0.3226, 0.5929, 0.8323], ["C", "2i", 0.3682, 0.1332, 0.838], ["C", "2i", 0.3803, 0.1477, 0.5844], ["C", "2i", 0.4278, 0.1915, 0.1041], ["C", "2i", 0.4321, 0.6601, 0.1957], ["C", "2i", 0.4935, 0.7209, 0.3546], ["C", "2i", 0.4988, 0.2653, 0.8989], ["H", "2i", 0.0101, 0.2777, 0.7163], ["H", "2i", 0.0414, 0.925, 0.3149], ["H", "2i", 0.0856, 0.4756, 0.273], ["H", "2i", 0.0965, 0.3226, 0.397], ["H", "2i", 0.1052, 0.37, -0.005], ["H", "2i", 0.212, 0.8174, 0.379], ["H", "2i", 0.1478, 0.5173, 0.5947], ["H", "2i", 0.2103, 0.9726, 0.6321], ["H", "2i", 0.2521, 0.3647, 0.3193], ["H", "2i", 0.2743, 0.0268, 0.2014], ["H", "2i", 0.261, 0.7099, 0.6194], ["H", "2i", 0.3366, 0.1036, 0.4608], ["H", "2i", 0.3347, 0.5581, 0.1481], ["H", "2i", 0.3685, 0.555, 0.6262], ["H", "2i", 0.4427, 0.6646, 0.4319], ["O", "2i", 0.242, 0.5017, 0.883], ["O", "2i", 0.4262, 0.197, 0.2375], ["N", "2i", 0.106, 0.8618, 0.8378], ["N", "2i", 0.1924, 0.9442, 0.1094], ["N", "2i", 0.4608, 0.7013, 0.9376]], "relaxed_in": "r²SCAN+rVV10", "starting_structure": "a measured one from the Crystallography Open Database"}, "values": {"filled_shells": {"C 2p": {"electrons_per_atom": 2.7, "centre_eV": -5.7, "lower_mark_eV": -9.4, "upper_mark_eV": -2.0}, "H 1s": {"electrons_per_atom": 0.6, "centre_eV": -6.23, "lower_mark_eV": -10.1, "upper_mark_eV": -4.0}, "O 2p": {"electrons_per_atom": 4.6, "centre_eV": -4.16, "lower_mark_eV": -7.7, "upper_mark_eV": -1.6}, "N 2p": {"electrons_per_atom": 3.4, "centre_eV": -6.0, "lower_mark_eV": -11.0, "upper_mark_eV": -1.8}}, "shares_within_0.3_eV_of_the_valence_band_top_percent": {"C 2p": 75, "O 2p": 12, "N 2p": 11, "the rest": 1}, "shares_within_0.3_eV_of_the_conduction_band_bottom_percent": {"C 2p": 64, "N 2p": 21, "H 1s": 7, "O 2p": 4, "the rest": 4}, "shares_of_the_highest_filled_state_percent": {"C 2p": 78, "O 2p": 11, "N 2p": 9, "the rest": 1}, "shares_of_the_lowest_empty_state_percent": {"C 2p": 65, "N 2p": 20, "H 1s": 7, "O 2p": 3, "the rest": 4}}, "ground_state": {"method": "r²SCAN+rVV10", "program": "our DFT code", "energy_above_hull_meV_per_atom": 159, "magnetic_order": "none"}, "notes_on_the_results": {"notes": ["What a shell has below the lowest energy that is counted, as in the 2s bands of N, O and F, is left out, so its count can be short. That limit may run through a band here, so the marks and centres of H 1s and N 2p may depend on it."]}, "run_times": {"this_property": ["Our DFT code, r²SCAN+rVV10 single point with density of states (72 atoms, 36 k-points, 392-point k-mesh for the density of states): 4.7 min on 16 vCPUs (Intel Xeon)."]}}